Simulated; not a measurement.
{"formula": "PtAuSbO6", "space_group": "C2/c", "property": "refractive index and optical absorption", "method": {"name": "r²SCAN by independent particles, moved to HSE06's gap, without excitons, local fields, phonons or spin–orbit coupling", "program": "dft", "known_error": "In our tests on 54 crystals with direct gaps over 1.2 eV, it missed the refractive index measured below the gap by 3% on average, while Abbe numbers were about a quarter too high, and absorption near the edge was often only half the measured."}, "notes": ["The onsets share the error of HSE06's gap. We have no test on such crystals, and in our tests on nine compounds of Pd, Pt or Ir without moments, none an oxide, fluoride or chloride, HSE06 missed the measured gap by 0.3 eV on average, either way.", "Coordinates of k are in the reciprocal axes of the conventional cell."], "caution": "The crystal's structure or ground state is in some doubt; see the notes after the results.", "values": {"refractive_index_at_long_wavelengths": 2.74, "electronic_permittivity": 7.54, "refractive_index_at_589_nm": 3.4, "refractive_index_at_589_nm_by_polarisation": {"at 11° from a": 2.78, "along b": 3.59, "at 24° from c": 3.83}, "birefringence_at_long_wavelengths": 0.431, "birefringence_at_589_nm": 1.053, "abbe_number": null, "onset_of_direct_absorption_at_1_per_μm_eV": 1.43, "onset_above_band_gap_eV": 0.09, "onset_of_direct_absorption_at_10_per_μm_eV": 2.08, "direct_absorption_at_589_nm_per_μm": 12, "efficiency_of_an_ideal_solar_cell_0.5_μm_thick_by_direct_absorption_percent": 30.2}, "structure": {"cell": {"a": 5.556, "b": 8.624, "c": 9.602, "beta": 103.13}, "sites": [["Pt", "4e", 0, 0.3293, 0.25], ["Au", "4a", 0, 0, 0], ["Sb", "4e", 0, 0.6671, 0.25], ["O", "8f", 0.0946, 0.4975, 0.1378], ["O", "8f", 0.1507, 0.1763, 0.6361], ["O", "8f", 0.1521, 0.179, 0.1274]], "relaxed_in": "r²SCAN", "starting_structure": "a calculated one from the Alexandria database"}, "ground_state": {"method": "r²SCAN", "program": "dft", "energy_above_hull_meV_per_atom": 58, "magnetic_order": "none"}, "notes_on_the_results": {"notes": ["Every transition is moved up by 1.03 eV, which makes the least direct gap 1.42 eV, as in HSE06. The band gap in HSE06 is 1.34 eV, and without phonons nothing is absorbed between the two.", "The transition across r²SCAN's least direct gap, at a point near k = (0.08, 1, −0.22), is weak: its Kane energy 2|p|²/m is 0.09 eV, as a mean over polarisations. The first transition at that point whose mean Kane energy is 1 eV or more lies 3.00 eV higher.", "Some polarisation reaches 1 per μm at 1.42 eV, and at 1.59 eV all of them do, a spread of 0.17 eV. The first polarisation lies at 33° from a and the last at 17° from c, 87° apart.", "Up to 8 eV, the mean ε₂, smoothed by 0.1 eV, has peaks of 7.0 at 2.4 eV and 7.5 at 5.6 eV.", "Light of 589 nm lies above the direct gap, so the index there is the real part of a complex one, which we haven't tested and which can change fast with the wavelength. The mean index doesn't rise from 656 nm to 486, where it is 3.14 and 2.63, so it has no Abbe number.", "The mean indices, the absorption, its onsets and the efficiency are from n and k averaged over the three principal polarisations, whose permittivities are the eigenvalues of the complex tensor. The electronic permittivity is the mean of those eigenvalues in the static limit, and so needn't be the mean index squared. At 589 nm the three polarisations have indices of 2.83, 3.59 and 3.79, and coefficients 4πk/λ of 11, 11 and 13 per μm. The principal polarisations aren't all linear here, so their indices differ from those of linear ones, which give the birefringence. The onsets that are given for single polarisations are for linear ones, which needn't be these. Where the polarisations differ much, a real film or powder can be far from their mean, depending on its grains' size and orientation.", "Sunlight (AM1.5G) offers 35.1 mA/cm² above the band gap of 1.34 eV, of which a film 500 nm thick on a mirror, with no reflection at its front, absorbs 31.5 by direct transitions. With only the radiative loss of a perfect absorber with that gap, a film's efficiency would be 30.2%. That is as uncertain as the absorption near the edge.", "The shift exceeds the gap that it corrects, so the strength of the absorption near the edge is uncertain. If p, d or f levels of Pt, Au and Sb form a band edge, spin–orbit coupling mixes them, which can brighten a weak or forbidden transition, though not one that parity forbids, and can shrink the spread between polarisations.", "Spin–orbit coupling, which is left out, widens the band gap by 0.08 eV, but hardly changes the least direct one.", "The remaining notes are on the crystal's structure and ground state.", "The crystal's relaxation began in space group P-31c with 18 atoms in the primitive cell, and didn't keep that symmetry.", "In r²SCAN, a gap as narrow as this crystal's is often half the real one, or less."]}, "run_times": {"this_property": ["HSE06 single point with band energies (18 atoms, 75 k-points, bands at 6 k-points): 90 s on 16 vCPUs (Intel Xeon).", "HSE06 single point with band energies (18 atoms, 75 k-points, bands at 6 k-points): 4.2 min on 16 vCPUs (Intel Xeon).", "r²SCAN single point with independent-particle optics, 2 runs (18 atoms, 144 k-points): 44 s (1 k-point for the optics, 31 empty bands) and 32 min (61 empty bands, k·p interpolation between the k-points) on 4 vCPUs (Intel Xeon).", "Together these used 3.7 vCPU-hours."]}}